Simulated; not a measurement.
{"formula": "Ca2Pd4Sb3As", "space_group": "P-4m2", "property": "band gap", "method": {"name": "HSE06, without phonons or spin–orbit coupling, but for the values that name the coupling", "program": "dft", "known_error": "In our tests HSE06 closed several narrow gaps, of up to 0.3 eV, and an optical one of 0.75 eV. A zero can also be false where the real crystal has a lower symmetry."}, "values": {"band_gap_eV": 0.0, "band_gap_with_spin_orbit_eV": 0.0}, "structure": {"cell": {"a": 4.522, "c": 10.663}, "sites": [["Ca", "2g", 0, 0.5, 0.2481], ["Pd", "1a", 0, 0, 0], ["Pd", "1b", 0.5, 0.5, 0], ["Pd", "2g", 0, 0.5, 0.6243], ["Sb", "1c", 0.5, 0.5, 0.5], ["Sb", "2g", 0, 0.5, 0.8664], ["As", "1d", 0, 0, 0.5]], "relaxed_in": "r²SCAN", "starting_structure": "a calculated one from the Alexandria database"}, "ground_state": {"method": "r²SCAN", "program": "dft", "energy_above_hull_meV_per_atom": 42, "band_gap_eV": 0.0, "band_gap_with_spin_orbit_eV": 0.0, "magnetic_order": "none"}, "notes_on_the_results": {"notes": ["When HSE06 is made self-consistent with spin–orbit coupling, there is still no gap."]}, "run_times": {"this_property": ["HSE06 single point with band energies (10 atoms, 72 k-points, bands at 4 k-points): 32 s on 16 vCPUs (AMD EPYC).", "r²SCAN+SOC single point with band energies (10 atoms, 128 k-points, with a search for the band edges over many further k-points): 20 s on 16 vCPUs (AMD EPYC).", "HSE06+SOC single point (10 atoms, 72 k-points): 3.3 min on 16 vCPUs (AMD EPYC).", "Together these used 66 vCPU-minutes."]}}